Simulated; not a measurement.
{"formula": "Cs2RbVF6", "space_group": "R-3m", "property": "orbital make-up of the electronic states", "method": {"name": "r²SCAN+U (U = 1 eV on V), with Löwdin's projections of the states", "program": "our DFT code", "known_error": "In our tests on eleven compounds of Cr to Ni, VASP's U, which acts on other orbitals than our DFT code's, gave the d states 1 to 9 points more of the valence edge, in one made the lowest empty state another band's, and moved the d states' centre up by up to 0.4 eV and the anion's p down by up to 0.6 in the five where those were compared, while another choice of orbitals often changes a share by 10 to 60% of itself."}, "notes": ["Our DFT code projects the states on free atoms' orbitals, made orthogonal by Löwdin's method, and our own script averages over energy, so counts and shares are approximate.", "A shell's centre is the mean energy of the middle 80% of its filled states, over all its element's atoms, and its marks are the means around their 10% and 90% points. Its count includes its share of the bonds, so a formally empty shell has one too.", "What a shell has below the lowest energy that is counted, as in the 2s bands of N, O and F, is left out, so its count can be short.", "Energies are from the valence-band top, and states are counted down to −12 eV, or −17 for Cs 5p and Rb 4p. A shell may have gaps between its marks, so its centre is a mean and needn't be a level. Weight in a distant band can pull a mark far out, and the centre too.", "The U lowers the filled states of the shell that it acts on and raises the empty ones, so these figures depend on its size.", "The shares of the highest filled and the lowest empty state are means over any states that are degenerate with them. Those within 0.3 eV can differ, since a flatter band nearby can outweigh that state.", "The rest of the states lies in shells that aren't named, such as most elements' outer s, or in no orbital, as between the atoms. Most metals' empty p shells aren't projected on, so their neighbours' counts and shares take in part of that weight.", "The empty d shell of Cs isn't projected on, so the other atoms' shares take in part of that weight.", "These states are calculated without spin–orbit coupling, which would split Cs 5p and Rb 4p.", "The remaining notes are on the crystal's structure and ground state.", "In our tests on five chlorides and bromides, the gap in r²SCAN with a U was up to 1.5 eV too narrow. We have tested no fluoride, whose gap may be several eV too narrow.", "r²SCAN+U can choose the wrong magnetic order, or give one to a crystal that really has none.", "With a U, an order of the d orbitals can distort a crystal far more than it really does."], "caution": "The crystal's structure or ground state is in some doubt; see the notes after the results.", "values": {"filled_shells": {"Cs 5p": {"electrons_per_atom": 6.0, "centre_eV": -8.17, "lower_mark_eV": -8.4, "upper_mark_eV": -7.6}, "Rb 4p": {"electrons_per_atom": 6.0, "centre_eV": -10.29, "lower_mark_eV": -10.3, "upper_mark_eV": -9.3}, "V 3d": {"electrons_per_atom": 2.9, "centre_eV": -2.33, "lower_mark_eV": -5.5, "upper_mark_eV": 0.0}, "F 2p": {"electrons_per_atom": 5.7, "centre_eV": -4.49, "lower_mark_eV": -5.5, "upper_mark_eV": -3.7}}, "shares_within_0.3_eV_of_the_valence_band_top_percent": {"V 3d": 80, "F 2p": 18, "the rest": 2}, "shares_within_0.3_eV_of_the_conduction_band_bottom_percent": {"V 3d": 88, "F 2p": 10, "the rest": 2}, "shares_of_the_highest_filled_state_percent": {"V 3d": 80, "F 2p": 19, "the rest": 1}, "shares_of_the_lowest_empty_state_percent": {"V 3d": 87, "F 2p": 11, "the rest": 2}, "other_spins_edge_below_the_valence_band_top_eV": 3.58, "other_spins_edge_above_the_conduction_band_bottom_eV": 1.22, "top_and_bottom_have_opposite_spins": false}, "structure": {"cell": {"a": 6.51, "c": 16.074}, "sites": [["Cs", "6c", 0, 0, 0.2489], ["Rb", "3a", 0, 0, 0], ["V", "3b", 0, 0, 0.5], ["F", "18h", 0.141, 0.859, 0.5701]], "relaxed_in": "r²SCAN+U (U = 1 eV on V)", "starting_structure": "a calculated one from the Alexandria database"}, "ground_state": {"method": "r²SCAN+U", "program": "our DFT code", "energy_above_hull_meV_per_atom": 0, "magnetic_order": "ferromagnetic", "kind_of_order_is_decided_in_this_method": false}, "notes_on_the_results": {"notes": ["The highest energy at which Cs 5p holds most of the states is −7.94 eV, and the next band begins 2.05 eV above that. The highest energy at which Rb 4p holds most of the states is −10.24 eV, and the next band begins 1.70 eV above that.", "The remaining notes are on the crystal's structure and ground state.", "The crystal's structure is within 0.1 Å of space group Fm-3m.", "The crystal's relaxation began in space group R-3 with 10 atoms in the primitive cell, and ended within 0.03 Å of the higher symmetry of space group R-3m.", "The magnetic order is undecided, since the lowest states are too close to rank with confidence.", "The electrons with a U may settle in several states, and this is the lowest that a search found in this cell."]}, "run_times": {"this_property": ["Our DFT code, r²SCAN+U single point with density of states (10 atoms, 5×5×5 k-mesh, 11×11×11 k-mesh for the density of states, spin-polarised): 70 s on 16 vCPUs (AMD EPYC)."]}}